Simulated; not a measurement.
{"formula": "K3Sn2Br7", "space_group": "I4/mmm", "property": "Mössbauer parameters", "of": {"nucleus": "119Sn"}, "method": {"name": "r²SCAN+rVV10", "program": "dft", "known_error": "In our tests its isomer shifts missed 27 measured ones by 0.12 mm/s on average, and its splittings were typically a quarter off, and too large for tin(II)."}, "notes": ["The parameters are for atoms at rest. Velocities are for the γ ray of 23.87 keV. The splitting has the sign of eQVzz, for the excited level's tabulated quadrupole moment Q of −132 mb (Stone, IAEA, INDC(NDS)-0833, 2021).", "The isomer shift is against CaSnO₃ or SnO₂, from the density at the nucleus by a straight line that is fitted to the measured shifts of 27 sites. How well it ranks similar crystals hasn't been tested.", "Spin–orbit coupling is left out, which can move the gradients at and beside Sn. In our tests it moved some heavy elements' by next to nothing, and Bi's in Bi₂Se₃ by over half.", "The remaining notes are on the crystal's structure and ground state.", "With spin–orbit coupling a gap in r²SCAN+rVV10 is usually too narrow, so it needn't be nearer the real one than the gap without."], "caution": "The crystal's structure or ground state is in some doubt; see the notes after the results.", "structure": {"cell": {"a": 5.747, "c": 27.73}, "sites": [["K", "2a", 0, 0, 0], ["K", "4e", 0, 0, 0.1771], ["Sn", "4e", 0, 0, 0.3933], ["Br", "2b", 0, 0, 0.5], ["Br", "4e", 0, 0, 0.2915], ["Br", "8g", 0, 0.5, 0.1021]], "relaxed_in": "r²SCAN+rVV10", "starting_structure": "a calculated one from the Alexandria database"}, "values": {"sites": {"Sn": {"isomer_shift_mm_per_s": 4.05, "quadrupole_splitting_mm_per_s": 0.17, "Vzz_1e21_V_per_m2": -2.02, "asymmetry": 0, "Vzz_axis": "along c (towards a neighbouring Br)"}}}, "ground_state": {"method": "r²SCAN+rVV10", "program": "dft", "energy_above_hull_meV_per_atom": 92, "magnetic_order": "none"}, "notes_on_the_results": {"notes": ["By Löwdin's projections, Sn's valence shell holds 1.90 s and 1.58 p electrons, of which the p orbital along the axis of Vzz holds 0.54 electrons, and the two across it 0.52 each on average. These counts move charge from anions to cations, so they compare only between sites with like neighbours, and to about 0.03 electron. In our tests an imbalance of under 0.2 electron followed the gradient poorly. In a few test crystals an s electron was worth about +3.6 mm/s of shift, and a p electron −0.4.", "The remaining notes are on the crystal's structure and ground state.", "At its size, the gap in r²SCAN+rVV10 is typically 20 to 40% too narrow, by our tests, and can be under half the real one."]}, "run_times": {"this_property": ["r²SCAN+rVV10 single point with electric field gradients (12 atoms, 100 k-points): 26 s on 4 vCPUs (Intel Xeon).", "r²SCAN+rVV10 single point (12 atoms, 100 k-points): 35 s on 4 vCPUs (Intel Xeon).", "Together these used 4.1 vCPU-minutes."]}}